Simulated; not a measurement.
{"formula": "Cu2MgSnTe4", "space_group": "I-4", "property": "lattice thermal conductivity", "of": {"temperature_K": 300}, "method": {"name": "the phonons' Boltzmann equation with three-phonon, four-phonon and isotope scattering, and wave-like tunnelling between branches, on forces from r²SCAN+rVV10", "program": "The DFT code, phono3py 4.13 and FourPhonon 1.3, with our own scripts for the force constants", "known_error": "In our test of r²SCAN near 300 K on 44 crystals that are bonded in three dimensions, it lay typically 13% above single crystals' measured values and 50% above polycrystals', and one in ten was off by a factor of 2."}, "notes": ["The crystal is taken as perfectly ordered, and any mixing of its elements on one kind of site, as in a solid solution, would usually lower the conductivity, and greatly if their masses differ widely.", "The conductivity is a mean over directions, for the perfect lattice as it is at 0 K, whether or not that survives to this temperature.", "The force constants were fitted to the forces in 178 randomly displaced supercells, without the long-range forces of Born charges, for which the crystal's gap in r²SCAN+rVV10 is too narrow.", "The strongest bonds set the cubic forces' share, which says little of a loosely held atom.", "The carriers' medians are weighted by the heat that each mode carries, and that of the free path needn't be the product of the other two. These medians follow whichever modes still carry the heat, so more scattering can raise them.", "Branches are counted from the lowest at each wavevector.", "The phonons' mesh has 1,210 wavevectors, and a listed mode's share of the heat is that of all its equivalent wavevectors together. The modes nearest Γ also stand for the longer waves that the mesh misses, so their shares, and those of the lowest frequencies, depend on the mesh. The four-phonon rates are sampled at random, so the lifetime and share of a mode that is scattered mostly that way can be far off.", "Tunnelling between branches is in the conductivity, and is left out of the shares of the heat and of the medians.", "The grains' walls are taken to scatter every phonon. The values by axis within one grain have the bulk crystal's tunnelling.", "An element's sites are numbered in the order in which the structure lists them.", "Wavevectors q are in the reciprocal axes of the conventional cell.", "The values leave out spin–orbit coupling.", "The remaining notes are on the crystal's structure and ground state.", "The ground state's two gaps alone don't show whether spin–orbit coupling has inverted the bands.", "r²SCAN+rVV10 puts Cu's and Ag's filled d levels too high, so such a compound's gap is typically 0.6 to 1.1 eV too narrow, and can close.", "With spin–orbit coupling a gap in r²SCAN+rVV10 is usually too narrow, unless the bands are inverted, so it needn't be nearer the real one than the gap without."], "values": {"conductivity_W_per_m_K": 6.4, "conductivity_by_axis_W_per_m_K": {"a": 6.4, "b": 6.4, "c": 6.4}, "isotopically_pure_conductivity_W_per_m_K": 6.5, "conductivity_in_100_nm_grains_W_per_m_K": 2.9, "conductivity_by_axis_within_one_100_nm_grain_W_per_m_K": {"a": 3.0, "b": 3.0, "c": 2.6}, "frequency_below_which_heat_is_carried_in_100_nm_grains_cm-1": {"50%": 39, "90%": 80}, "percent_of_heat_by_the_lowest_three_branches_in_100_nm_grains": 63, "lattice_thermal_diffusivity_mm2_per_s": 4.7, "isochoric_heat_capacity_MJ_per_m3_K": 1.35, "heat_carriers": {"median_free_path_nm": 140, "median_speed_km_per_s": 1.8, "median_lifetime_ps": 76, "percent_of_heat_capacity_that_carries_half_the_heat": 0.85}, "frequency_below_which_heat_is_carried_cm-1": {"50%": 28, "90%": 62}, "percent_of_heat_by_frequency_cm-1": {"0 to 20": 28, "20 to 30": 26, "30 to 40": 22, "40 to 50": 8, "50 to 60": 5, "60 to 70": 4, "70 to 80": 3, "over 80": 5}, "percent_of_heat_by_branch": {"1": 31, "2": 30, "3": 21, "4": 2, "5": 2, "6": 3, "7 to 24": 11}, "modes_that_carry_the_most_heat": [{"branch": 3, "at": "q = (1/11, 0, 1/5)", "equivalent_wavevectors": 8, "frequency_cm-1": 27, "speed_km_per_s": 3.6, "lifetime_ps": 110, "percent_of_heat": 4.1}, {"branch": 1, "at": "q = (1/11, 0, 0)", "equivalent_wavevectors": 4, "frequency_cm-1": 10, "speed_km_per_s": 2.1, "lifetime_ps": 500, "percent_of_heat": 3.7}, {"branch": 2, "at": "q = (1/11, 0, 0)", "equivalent_wavevectors": 4, "frequency_cm-1": 11, "speed_km_per_s": 2.1, "lifetime_ps": 430, "percent_of_heat": 3.1}, {"branch": 2, "at": "q = (1/11, 0, 1/5)", "equivalent_wavevectors": 8, "frequency_cm-1": 16, "speed_km_per_s": 2.1, "lifetime_ps": 220, "percent_of_heat": 2.9}, {"branch": 3, "at": "q = (1/11, 1/11, 0)", "equivalent_wavevectors": 4, "frequency_cm-1": 26, "speed_km_per_s": 3.6, "lifetime_ps": 140, "percent_of_heat": 2.7}, {"branch": 3, "at": "q = (1/11, 0, 0)", "equivalent_wavevectors": 4, "frequency_cm-1": 17, "speed_km_per_s": 3.4, "lifetime_ps": 130, "percent_of_heat": 2.5}, {"branch": 1, "at": "q = (1/11, 0, 1/5)", "equivalent_wavevectors": 8, "frequency_cm-1": 11, "speed_km_per_s": 1.5, "lifetime_ps": 390, "percent_of_heat": 2.5}, {"branch": 3, "at": "q = (1/11, 1/11, 1/5)", "equivalent_wavevectors": 8, "frequency_cm-1": 34, "speed_km_per_s": 3.7, "lifetime_ps": 70, "percent_of_heat": 2.5}], "heat_capacity_weighted_anharmonic_linewidth_percent_of_frequency": 1.5, "cubic_forces_at_classical_thermal_displacements_percent_of_harmonic": 22, "four_phonon_percent_of_heat_carrying_phonons_scattering": 19, "tunnelling_percent_of_conductivity": 1}, "structure": {"cell": {"a": 6.178, "c": 12.358}, "sites": [["Cu", "2a", 0, 0, 0], ["Cu", "2c", 0, 0.5, 0.25], ["Mg", "2b", 0, 0, 0.5], ["Sn", "2d", 0, 0.5, 0.75], ["Te", "8g", 0.2196, 0.2509, 0.1233]], "relaxed_in": "r²SCAN+rVV10", "starting_structure": "a calculated one from the Open Quantum Materials Database"}, "ground_state": {"method": "r²SCAN+rVV10", "program": "dft", "energy_above_hull_meV_per_atom": 30, "magnetic_order": "none"}, "notes_on_the_results": {"notes": ["The conductivity would be 25% higher without four-phonon scattering, and unchanged in the relaxation-time approximation.", "Our own correction for the longest sound waves, which phono3py's mesh samples poorly, gives 13% of the conductivity.", "By the fitted force constants, the lowest optical mode at Γ is 50 cm⁻¹, moving the atoms mostly perpendicular to c, with 61% of its kinetic energy on Te and 25% on Cu (13% on Cu1 and 12% on Cu2); and the lowest mode of the waves that double the cell, at q = (1/2, 1/2, 0), is 35 cm⁻¹, with 62% of its kinetic energy on Te, 24% on Cu (13% on Cu2 and 11% on Cu1) and 13% on Sn. Under 40 cm⁻¹ the fit can be off by tens of cm⁻¹, and can hide a weak instability.", "A separate calculation of its harmonic spectrum, by frozen waves, found no imaginary mode at its own wavevectors."]}, "run_times": {"this_property": ["Drawing of randomly displaced supercells: 2 s on 4 vCPUs (AMD EPYC).", "r²SCAN+rVV10 single point, 182 runs: from 19 s (32 atoms, 16 k-points) to 1.8 min (40 atoms, 60 k-points) on 16 vCPUs, summing to 1.7 h.", "phono3py and FourPhonon, phonon Boltzmann transport with three-phonon scattering and randomly sampled four-phonon processes, after a fit of force constants to given forces (8 atoms, 1,210 three-phonon q-points): 4.0 min on 16 vCPUs (AMD EPYC).", "Together these used 29 vCPU-hours."]}}